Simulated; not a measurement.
{"material": "amorphous Sn₅₀Ge₃₀W₂₀ oxide", "nominal_atomic_percent": {"Ge": 9.38, "O": 68.75, "Sn": 15.62, "W": 6.25}, "how_its_cells_were_made": "The learned potential PET-MAD-S 1.6 cooled 6 melts of about 100 atoms (starting temperature 3600 to 4100 K) at 80 to 90 K/ps, with its pressure corrected to DFT's, to 45% of their starting temperature, and then to 300 K in a few ps. VASP, in r²SCAN+rVV10 without spin, then relaxed each glass's atoms and volume at 0 K. Springs kept the hot anions from pairing. So fast a quench leaves more disorder than a real glass has, and the composition may really crystallise or unmix.", "cell": "Number 6 of 6. One cell's values scatter about the glass's.", "atoms_in_the_cell": {"Ge": 9, "O": 69, "Sn": 15, "W": 7}, "structure": {"method": "A learned potential's quench, last relaxed in r²SCAN+rVV10 by our DFT code.", "cubic_cell_side_angstrom": 11.227, "positions_angstrom": {"Ge": [[11.18, 3.81, 9.64], [3.49, 9.19, 2.43], [0.84, 1.27, 6.65], [0.16, 0.69, 9.54], [2.26, 10.11, 5.45], [4.8, 8.54, 4.97], [3.54, 2.66, 7.15], [10.37, 5.96, 4.44], [4.48, 9.99, 10.75]], "O": [[10.01, 4.72, 10.52], [6.04, 4.5, 2.78], [4.3, 7.98, 3.45], [5.28, 2.88, 0.87], [4.42, 1.18, 7.0], [2.96, 6.81, 9.04], [4.96, 2.04, 3.77], [8.67, 4.35, 8.25], [1.4, 1.2, 10.7], [5.84, 5.62, 8.13], [0.36, 10.0, 5.35], [2.15, 5.53, 6.52], [1.97, 8.96, 6.88], [9.56, 10.99, 4.16], [0.2, 4.9, 8.21], [6.06, 9.22, 10.31], [7.02, 7.08, 2.03], [6.73, 3.92, 10.18], [1.79, 2.5, 7.48], [8.5, 8.64, 0.37], [1.19, 3.47, 4.55], [1.62, 4.03, 10.11], [1.16, 10.9, 1.6], [6.99, 0.2, 4.32], [0.33, 1.32, 3.17], [5.73, 8.58, 7.9], [10.65, 10.65, 10.39], [6.25, 5.69, 5.1], [8.34, 9.98, 9.08], [0.92, 6.12, 4.0], [10.21, 4.48, 3.21], [4.22, 0.32, 0.16], [4.47, 8.78, 0.87], [10.8, 8.66, 2.5], [9.12, 7.11, 4.13], [8.77, 2.11, 3.31], [2.18, 8.13, 1.73], [2.1, 0.63, 5.61], [9.98, 6.57, 1.56], [0.23, 8.0, 10.98], [0.93, 5.64, 1.17], [4.26, 10.71, 2.82], [7.89, 9.64, 3.01], [9.06, 9.25, 6.57], [3.9, 3.82, 8.38], [3.59, 5.14, 3.8], [4.31, 7.37, 6.24], [9.55, 0.08, 1.55], [2.77, 2.06, 1.8], [6.87, 10.89, 6.75], [5.45, 5.81, 0.32], [0.48, 0.05, 7.91], [10.87, 6.95, 6.08], [10.54, 7.97, 8.56], [7.62, 6.6, 10.15], [10.57, 1.81, 5.99], [9.96, 4.64, 5.59], [5.86, 0.19, 9.17], [6.54, 8.48, 5.26], [8.14, 6.71, 7.52], [8.09, 4.19, 1.15], [6.46, 2.93, 5.83], [6.79, 0.77, 1.68], [3.62, 3.58, 5.64], [4.1, 10.02, 5.63], [3.42, 9.67, 9.39], [11.17, 2.82, 1.12], [2.09, 9.63, 3.73], [10.57, 2.22, 9.23]], "Sn": [[0.11, 10.46, 3.31], [9.85, 5.72, 7.3], [8.75, 7.97, 2.34], [2.35, 5.03, 8.54], [10.46, 2.74, 4.26], [4.76, 1.18, 1.91], [10.97, 8.82, 6.82], [9.77, 8.93, 10.13], [10.11, 4.58, 1.23], [6.39, 6.85, 6.6], [5.35, 4.03, 4.59], [5.74, 1.14, 5.52], [3.57, 8.3, 7.97], [6.4, 7.67, 0.3], [8.04, 9.91, 5.09]], "W": [[6.7, 10.13, 8.43], [7.29, 5.17, 9.11], [2.16, 4.94, 4.81], [0.59, 7.36, 1.35], [6.29, 4.35, 1.04], [8.27, 0.46, 2.65], [1.19, 1.48, 1.3]]}}, "density": {"method": "The volume that VASP's r²SCAN+rVV10 gave after the learned potential's quench.", "known_error": "It was 4% from the measured density (root mean square) in 45 oxide glasses and dense films.", "g_per_cm3": 5.66}, "thermal_conductivity": {"method": "Calculated by the harmonic theory of Allen and Feldman, in r²SCAN+rVV10 without spin, by our plane-wave PAW DFT code. That relaxed the cell's atoms again at its volume, to 0.003 eV/Å, and found its force constants by perturbation theory, at 500 eV and Γ. They were interpolated to 4×4×4 wavevectors, with the long-ranged forces of the Born charges. A mode's diffusivity sums its couplings to the others by the heat flux, and we gave that sum's delta function a Gaussian's standard deviation of 1.1 meV, which is four spacings of the lower half of the modes. The modes have Bose–Einstein statistics, and the structure is frozen at every temperature. Anharmonicity, the long free paths of sound waves, any electrons' heat and a film's interfaces are left out.", "known_error": "It usually reads low, and it failed its check on films. For about 55 bulk oxide glasses at room temperature, it gave a median 0.8 of the measured value, and 0.65 to 1.1 for eight in ten. About a quarter of those were measured as diffusivities, which we multiplied by our own heat capacities. For 19 oxide and nitride films the median was 0.8 too, but that range was 0.5 to 1.6, and it predicted the changes between one laboratory's films no better than assuming none. In–Zn and In–Ga–Zn oxides read 0.45 to 0.75, and no oxide of Hf or Zr could be checked. Other temperatures are nearly unchecked, and the cold values can be much lower still, as Si₃N₄'s was at 100 K.", "cautions": ["Some of these results are doubtful; see the notes after them."], "at_300_k_w_per_m_k": 0.557, "along_x_y_and_z_at_300_k_w_per_m_k": [0.548, 0.492, 0.632], "by_temperature_w_per_m_k": {"100 K": 0.333, "150 K": 0.425, "200 K": 0.484, "250 K": 0.526, "300 K": 0.557, "400 K": 0.598, "500 K": 0.622, "600 K": 0.637}, "notes_on_the_results": {"cautions": ["In this cell, some interpolated modes away from Γ are imaginary, and are left out."]}}, "dielectric_response": {"method": "Perturbation theory in r²SCAN+rVV10 by our DFT code, on a shifted 2×2×2 mesh, with the ions' part from the harmonic modes at Γ. One soft mode can dominate that part in a cell.", "known_error": "These weren't themselves checked against measurements. In 356 oxide cells both constants were a median 2% above those of a method in VASP, whose static constant erred by about 25% against measured oxides. That one was 1.6 to 1.8 times too high for five of nine films with much La or Zr, and only 0.4 to 0.6 of the four highest measured constants, those of Nb₂O₅, SrTa₂O₆, LaLuO₃ and a bismuth borate.", "electronic_dielectric_constant": 3.59, "static_dielectric_constant": 10.9, "mean_born_charges_e": {"Ge": 3.49, "O": -1.88, "Sn": 4.21, "W": 5.0}}, "run_times": ["r²SCAN+rVV10 relaxation, perturbation theory with a field and Allen–Feldman sums in our DFT code (100 atoms): 684 s on 16 vCPUs (AMD EPYC)."]}